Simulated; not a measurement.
{"material": "amorphous SiO₂/largely crystalline HfO₂ with an oxide layer of 75% Ca and 25% In", "family": "dipole layers between amorphous silica and largely crystalline hafnia", "design": {"dopant": "In", "codopant": "Ca", "share": 75}, "added_cations_1e14_per_cm2": {"Ca": 5.44, "In": 1.81}, "method": "Learned potentials made this structure. NEP89 quenched the two films, and PET-MAD relaxed them, and then, with every mass set to 25 u, melted the middle of the stack at 5000 K, held it at 3200 K for 4.5 ps, cooled it to 1400 K in 9 ps and then to 100 K, and relaxed it. r²SCAN at 500 eV (PAW, Γ point, dipole correction) then relaxed it for up to 12 steps, towards 0.12 eV/Å. Atoms tagged 0 stayed where the potentials put them, and those tagged 2 moved as one body. The undoped stacks' and crystalline oxides' values were calculated beforehand in the DFT code, with the same PAW files. A threshold shift is the vacuum step of a blank, which is the same stack with a layer of HfO₂, less this stack's.", "check_against_measurements": "This method missed its check: for six elements, differences between mean shifts were 0.32 V off, where 0.25 was allowed and predicting no change gives 0.44. That supports a large change's direction, and not its size. The other quantities are unchecked. No measured shift was compared for Ca. No measured shift was compared for In.", "limits": "There is no silicon channel, gate metal or fixed charge, and the layer was put at the interface by hand. The potentials have no explicit long-range electrostatics. PET-MAD's energies favour large dipoles more than r²SCAN's do, so it probably exaggerates differences between layers. The slab's free faces can set its gap. The melt's height is fixed by an assumed volume for each oxide, which the added thickness mostly repeats.", "note": "This is one small glass. Its step scatters from glass to glass by 0.6 to 1.2 V, depending on the layer, so only the mean of many is a prediction. A state's shares are as the DFT code divides it among the atoms, and another division would give other shares.", "zero_of_the_shifts": "The blank only adds HfO₂ to HfO₂, which should shift nothing, yet its vacuum step lies 0.26 ± 0.05 V from that of the stack with no layer, for an unknown cause. So the zero of these shifts is unsure by about that much, and those from the blank were mostly more negative than the measured ones.", "threshold_shift_of_all_cells_V": {"mean": -0.703, "standard_error": 0.071, "cells": 127, "mean_from_the_stack_with_no_layer": -0.442}, "r2SCAN": {"vacuum_step_hafnia_less_silica_eV": -1.794, "slab_gap_eV": 3.657, "highest_filled_state_shares": {"Si": 0.04, "O": 0.94, "Hf": 0.0, "Ca": 0.02, "In": 0.0}, "lowest_empty_state_shares": {"Si": 0.06, "O": 0.52, "Hf": 0.02, "Ca": 0.03, "In": 0.37}, "threshold_shift_V": -0.511, "largest_force_left_eV_per_angstrom": 0.033, "dopants": {"Ca": {"effective_coordination_number": 5.38, "oxygen_bond_angstrom": 2.381, "share_of_its_oxygens_on_Si": 0.84, "share_of_its_oxygens_on_Hf": 0.36}, "In": {"effective_coordination_number": 4.63, "oxygen_bond_angstrom": 2.122, "share_of_its_oxygens_on_Si": 0.7, "share_of_its_oxygens_on_Hf": 0.4}}, "Si_O_Si_bridges": 36, "oxygens_on_one_Si": 25, "O_O_bonds": 0}, "structure_from_the_learned_potentials": {"cell_angstrom": [10.5, 10.5, 28.0], "elements": "Si O Si Si Si O O Si O O Si O O O O O Si O Si O O O O Si O Si Si O O O O Si O O O Si Si Si O O O Si Si Si Si O Si O O O O O O Si O O Si O O O O O O O O O Si O O Si O O Hf Hf O O O O Hf O Hf O O O O O O O Hf O O O O Hf Hf O O O Hf Hf O O Hf Hf O O O Hf O O O O O O O Hf Hf O Hf O O O O O O O O Hf O Hf O Hf Hf O O Hf O Hf O Hf O Hf Hf O O O Ca Ca O Ca Ca O Ca Ca O In O In O O O", "tags": "00010100000110000111010101100011010000111011011010101100001101001110101121222121112211121121222212212221221122112221221111221112121121122122111111111111111111111", "positions_angstrom": [[4.517, 4.554, 6.035], [3.075, 4.313, 6.728], [4.161, 9.939, 6.052], [6.735, 9.747, 12.345], [8.043, 7.101, 6.118], [4.269, 0.783, 10.088], [4.951, 3.144, 5.379], [3.866, 0.668, 8.533], [1.1, 3.578, 8.395], [8.564, 9.489, 8.484], [5.426, 1.963, 6.396], [9.63, 9.77, 10.914], [2.512, 4.91, 12.89], [9.339, 2.092, 8.123], [1.422, 2.11, 6.288], [8.844, 5.83, 5.521], [1.598, 0.598, 6.869], [5.743, 0.556, 12.236], [4.414, 1.265, 11.639], [7.081, 9.259, 10.825], [9.036, 8.365, 6.18], [3.346, 5.166, 9.898], [6.899, 2.22, 6.961], [1.347, 6.037, 12.799], [2.257, 0.732, 8.347], [4.504, 6.071, 10.445], [8.562, 8.916, 10.091], [7.51, 6.721, 7.616], [4.508, 1.939, 7.75], [8.569, 0.456, 6.227], [9.213, 7.024, 14.627], [2.777, 8.238, 11.435], [5.689, 4.797, 7.142], [6.005, 3.182, 13.65], [2.621, 10.382, 5.833], [6.006, 6.187, 7.914], [9.541, 4.578, 6.237], [8.461, 1.982, 6.742], [5.975, 8.569, 13.275], [5.844, 6.109, 9.497], [8.809, 7.315, 10.39], [9.264, 9.726, 7.016], [7.353, 9.38, 18.275], [7.527, 3.69, 13.874], [1.624, 3.633, 6.842], [2.125, 9.583, 10.846], [1.705, 0.413, 11.709], [5.227, 0.574, 5.581], [5.106, 5.626, 11.898], [0.638, 4.596, 5.978], [3.996, 7.648, 10.591], [5.017, 7.252, 7.194], [3.309, 8.575, 12.967], [4.535, 8.234, 13.98], [9.304, 4.631, 7.87], [4.519, 5.859, 5.044], [5.155, 7.275, 5.567], [0.322, 10.137, 7.061], [8.059, 10.092, 13.193], [3.135, 0.732, 12.528], [6.736, 7.377, 5.183], [1.556, 7.189, 11.641], [4.384, 8.617, 5.146], [4.37, 9.854, 7.692], [1.358, 6.9, 14.18], [9.627, 3.672, 10.301], [9.964, 6.346, 15.863], [8.979, 3.137, 5.72], [2.544, 4.946, 17.942], [10.008, 3.449, 8.756], [4.174, 2.865, 11.738], [7.714, 5.066, 12.98], [3.852, 2.945, 21.436], [1.898, 6.796, 18.693], [9.096, 1.534, 20.95], [3.854, 1.572, 22.91], [2.105, 4.062, 21.133], [0.504, 5.05, 15.906], [0.354, 2.948, 21.431], [0.037, 9.762, 15.283], [5.69, 1.249, 18.83], [8.626, 2.556, 13.58], [5.601, 1.534, 20.95], [3.85, 6.832, 22.881], [2.104, 2.421, 17.216], [0.355, 8.061, 19.281], [3.84, 7.717, 19.211], [2.107, 9.319, 21.122], [5.676, 6.552, 18.811], [5.622, 7.546, 17.144], [7.353, 4.393, 22.954], [0.467, 2.709, 19.319], [3.849, 4.39, 22.956], [0.356, 8.202, 21.402], [5.601, 5.54, 22.52], [9.101, 4.06, 21.139], [2.133, 10.032, 17.181], [3.859, 9.628, 22.94], [9.106, 0.278, 22.528], [2.186, 1.073, 18.78], [5.601, 4.06, 21.144], [0.355, 4.393, 22.948], [7.356, 8.199, 21.406], [4.461, 4.296, 13.152], [0.352, 6.832, 22.874], [5.598, 6.787, 20.928], [3.984, 0.041, 18.796], [9.14, 6.828, 18.686], [5.61, 9.317, 21.125], [2.105, 6.792, 20.924], [9.105, 0.556, 17.102], [5.715, 2.415, 17.178], [7.35, 1.574, 22.911], [0.357, 9.63, 22.94], [0.355, 1.574, 22.901], [9.2, 1.563, 18.811], [3.857, 8.2, 21.403], [7.35, 6.833, 22.882], [7.367, 4.058, 17.497], [9.24, 3.194, 17.475], [0.181, 7.369, 16.961], [6.055, 10.002, 17.509], [9.097, 6.789, 20.924], [7.359, 9.629, 22.945], [7.498, 5.542, 18.962], [2.793, 7.402, 16.958], [0.34, 0.244, 18.915], [2.104, 5.54, 22.512], [3.747, 4.174, 15.317], [7.35, 2.946, 21.437], [7.331, 2.715, 19.21], [0.041, 9.513, 17.212], [9.102, 5.54, 22.514], [4.195, 9.209, 15.258], [7.574, 0.171, 19.244], [5.608, 0.278, 22.529], [2.109, 1.536, 20.948], [0.672, 3.926, 17.667], [9.105, 9.317, 21.122], [2.108, 0.278, 22.526], [8.69, 5.87, 16.878], [3.965, 3.526, 17.253], [4.102, 8.969, 17.329], [0.208, 5.496, 18.864], [7.406, 4.223, 15.448], [1.152, 1.678, 10.924], [9.978, 8.703, 13.093], [8.824, 0.782, 14.93], [8.608, 8.634, 17.561], [2.156, 10.214, 14.674], [9.471, 1.418, 11.646], [0.71, 0.112, 12.946], [7.04, 6.535, 14.88], [1.981, 3.763, 10.762], [3.921, 2.577, 19.197], [8.847, 5.484, 11.282], [4.58, 6.672, 14.443], [2.705, 5.98, 15.455], [0.072, 5.226, 12.323], [5.367, 4.881, 17.771], [7.14, 8.079, 19.305]]}, "structure_after_r2SCAN": {"cell_angstrom": [10.5, 10.5, 28.0], "elements": "Si O Si Si Si O O Si O O Si O O O O O Si O Si O O O O Si O Si Si O O O O Si O O O Si Si Si O O O Si Si Si Si O Si O O O O O O Si O O Si O O O O O O O O O Si O O Si O O Hf Hf O O O O Hf O Hf O O O O O O O Hf O O O O Hf Hf O O O Hf Hf O O Hf Hf O O O Hf O O O O O O O Hf Hf O Hf O O O O O O O O Hf O Hf O Hf Hf O O Hf O Hf O Hf O Hf Hf O O O Ca Ca O Ca Ca O Ca Ca O In O In O O O", "tags": "00010100000110000111010101100011010000111011011010101100001101001110101121222121112211121121222212212221221122112221221111221112121121122122111111111111111111111", "positions_angstrom": [[4.517, 4.554, 6.035], [3.075, 4.313, 6.728], [4.161, 9.939, 6.052], [6.948, 9.866, 12.31], [8.043, 7.101, 6.118], [4.329, 0.734, 10.068], [4.951, 3.144, 5.379], [3.866, 0.668, 8.533], [1.1, 3.578, 8.395], [8.564, 9.489, 8.484], [5.426, 1.963, 6.396], [9.819, 9.889, 10.805], [2.77, 5.0, 12.886], [9.339, 2.092, 8.123], [1.422, 2.11, 6.288], [8.844, 5.83, 5.521], [1.598, 0.598, 6.869], [5.853, 0.594, 12.196], [4.546, 1.308, 11.57], [7.259, 9.389, 10.79], [9.036, 8.365, 6.18], [3.391, 5.329, 9.904], [6.899, 2.22, 6.961], [1.539, 6.036, 12.762], [2.257, 0.732, 8.347], [4.579, 6.201, 10.44], [8.713, 9.0, 10.073], [7.51, 6.721, 7.616], [4.508, 1.939, 7.75], [8.569, 0.456, 6.227], [9.512, 7.038, 14.351], [2.918, 8.371, 11.482], [5.689, 4.797, 7.142], [6.311, 3.169, 13.384], [2.621, 10.382, 5.833], [6.006, 6.187, 7.914], [9.541, 4.578, 6.237], [8.461, 1.982, 6.742], [6.252, 8.616, 13.155], [5.902, 6.163, 9.491], [9.02, 7.43, 10.454], [9.264, 9.726, 7.016], [7.869, 9.344, 18.004], [7.79, 3.729, 13.705], [1.624, 3.633, 6.842], [2.169, 9.688, 10.957], [1.786, 0.599, 11.703], [5.227, 0.574, 5.581], [5.242, 5.755, 11.855], [0.638, 4.596, 5.978], [4.089, 7.786, 10.578], [5.017, 7.252, 7.194], [3.533, 8.697, 12.98], [4.839, 8.317, 13.898], [9.304, 4.631, 7.87], [4.519, 5.859, 5.044], [5.155, 7.275, 5.567], [0.322, 10.137, 7.061], [8.284, 10.257, 13.111], [3.243, 0.891, 12.496], [6.736, 7.377, 5.183], [1.703, 7.332, 11.768], [4.384, 8.617, 5.146], [4.37, 9.854, 7.692], [1.444, 6.779, 14.231], [9.614, 3.678, 10.285], [10.502, 6.352, 15.449], [8.979, 3.137, 5.72], [3.049, 4.942, 17.606], [10.008, 3.449, 8.756], [4.359, 2.915, 11.576], [7.91, 5.147, 12.873], [4.401, 2.914, 21.159], [2.43, 6.734, 18.473], [9.644, 1.503, 20.674], [4.403, 1.542, 22.634], [2.654, 4.032, 20.857], [0.916, 4.92, 15.649], [0.902, 2.917, 21.155], [0.606, 9.62, 15.067], [6.213, 1.214, 18.567], [8.954, 2.672, 13.414], [6.15, 1.503, 20.673], [4.399, 6.801, 22.605], [2.624, 2.389, 16.928], [0.905, 8.026, 18.978], [4.391, 7.681, 18.964], [2.656, 9.288, 20.845], [6.207, 6.532, 18.543], [6.128, 7.512, 16.871], [7.902, 4.362, 22.678], [1.007, 2.668, 19.04], [4.398, 4.359, 22.68], [0.905, 8.172, 21.126], [6.15, 5.51, 22.243], [9.65, 4.029, 20.863], [2.64, 10.065, 16.976], [4.408, 9.598, 22.664], [9.654, 0.247, 22.251], [2.677, 1.061, 18.528], [6.15, 4.029, 20.868], [0.904, 4.362, 22.672], [7.904, 8.168, 21.13], [4.742, 4.288, 13.002], [0.901, 6.802, 22.597], [6.147, 6.757, 20.651], [4.489, 0.028, 18.598], [9.68, 6.778, 18.343], [6.159, 9.286, 20.848], [2.654, 6.761, 20.647], [9.715, 0.526, 16.817], [6.192, 2.338, 16.908], [7.899, 1.544, 22.635], [0.906, 9.599, 22.664], [0.904, 1.543, 22.625], [9.734, 1.515, 18.532], [4.406, 8.169, 21.127], [7.899, 6.802, 22.606], [7.908, 4.053, 17.263], [9.746, 3.14, 17.194], [0.632, 7.298, 16.682], [6.543, 9.962, 17.292], [9.646, 6.758, 20.648], [7.908, 9.598, 22.669], [8.035, 5.535, 18.687], [3.239, 7.447, 16.756], [0.852, 0.198, 18.712], [2.653, 5.51, 22.236], [4.199, 4.156, 15.091], [7.899, 2.915, 21.16], [7.852, 2.682, 18.944], [0.577, 9.437, 16.994], [9.651, 5.509, 22.238], [4.617, 9.355, 15.134], [8.124, 0.142, 18.954], [6.157, 0.247, 22.252], [2.658, 1.505, 20.672], [1.176, 3.892, 17.381], [9.654, 9.287, 20.846], [2.657, 0.248, 22.25], [9.2, 5.824, 16.562], [4.499, 3.478, 17.002], [4.581, 8.98, 17.146], [0.739, 5.448, 18.601], [7.658, 4.238, 15.268], [1.283, 1.799, 10.81], [10.242, 8.789, 12.896], [9.546, 0.883, 14.642], [9.113, 8.616, 17.272], [2.596, 10.432, 14.588], [9.543, 1.535, 11.473], [0.765, 0.433, 12.941], [7.383, 6.592, 14.844], [2.069, 3.874, 10.71], [4.436, 2.566, 18.938], [9.042, 5.56, 11.229], [4.856, 6.771, 14.36], [3.095, 5.941, 15.31], [0.373, 5.191, 12.095], [5.868, 4.828, 17.59], [7.668, 8.056, 19.035]]}, "run_times": ["melt and quench of 2 cells with the learned potential PET-MAD, 64 runs (161 atoms): 2,178 to 7,550 s each on 4 vCPUs (AMD EPYC, Intel Xeon).", "r²SCAN relaxation, 127 runs (161 atoms): 115 to 838 s each on 16 vCPUs (AMD EPYC, Intel Xeon).", "HSE06 single point, 4 runs (161 atoms): 594 to 730 s each on 16 vCPUs (AMD EPYC)."]}